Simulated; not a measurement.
{"formula": "BaCaVO(PO4)2", "space_group": "P2_1/c", "property": "refractive index and optical absorption", "method": {"name": "r²SCAN+U by independent particles, moved to HSE06's gap, without excitons, local fields, phonons or spin–orbit coupling", "program": "dft", "known_error": "We have no test on magnets, and in our tests on 54 other crystals with direct gaps over 1.2 eV, it missed the refractive index measured below the gap by 3% on average."}, "notes": ["In a magnet one shift for all transitions is crude, and those within an ion's own shell, which colour many such crystals, are missing.", "The onsets share the error of HSE06's gap. In our tests on seven magnetic oxides of Ti or V, HSE06's gap was 0.9 to 2.2 eV wider than the measured one.", "Coordinates of k are in the reciprocal axes of the conventional cell.", "The remaining notes are on the crystal's structure and ground state.", "r²SCAN+U can choose the wrong magnetic order, or give one to a crystal that really has none.", "A U can give moments to a compound with one d electron that really has none, as it does the metal SrVO₃, and VO₂, whose ions really pair."], "caution": "The crystal's structure or ground state is in some doubt; see the notes after the results.", "structure": {"cell": {"a": 7.307, "b": 7.053, "c": 14.474, "beta": 101.62}, "sites": [["Ba", "4e", 0.1211, 0.2347, 0.0718], ["Ca", "4e", 0.3114, 0.0193, 0.8395], ["V", "4e", 0.3456, 0.5155, 0.8323], ["P", "4e", 0.038, 0.7235, 0.1994], ["P", "4e", 0.3779, 0.7241, 0.9989], ["O", "4e", 0.0033, 0.6179, 0.6268], ["O", "4e", 0.1359, 0.5482, 0.1744], ["O", "4e", 0.1522, 0.7141, 0.7979], ["O", "4e", 0.1615, 0.1793, 0.2806], ["O", "4e", 0.2387, 0.5599, 0.9753], ["O", "4e", 0.2837, 0.5827, 0.4956], ["O", "4e", 0.4536, 0.5301, 0.7457], ["O", "4e", 0.4785, 0.201, 0.4076], ["O", "4e", 0.4868, 0.7208, 0.915]], "relaxed_in": "r²SCAN+U (U = 1 eV on V)", "starting_structure": "a measured one from the Crystallography Open Database"}, "values": {"refractive_index_at_long_wavelengths": 1.74, "electronic_permittivity": 3.02, "refractive_index_at_589_nm": 1.76, "refractive_index_at_589_nm_by_polarisation": {"at 36° from a": 1.72, "along b": 1.73, "at 25° from c": 1.82}, "birefringence_at_long_wavelengths": 0.086, "birefringence_at_589_nm": 0.092, "abbe_number": 51, "onset_of_direct_absorption_at_1_per_μm_eV": 4.14, "onset_above_band_gap_eV": 0.15, "onset_of_direct_absorption_at_10_per_μm_eV": 6.24, "direct_absorption_at_589_nm_per_μm": 0, "efficiency_of_an_ideal_solar_cell_0.5_μm_thick_by_direct_absorption_percent": 0.0}, "ground_state": {"method": "r²SCAN+U", "program": "dft", "energy_above_hull_meV_per_atom": 0, "magnetic_order": "ferromagnetic", "kind_of_order_is_decided_in_this_method": false}, "notes_on_the_results": {"notes": ["Every transition is moved up by 1.70 eV, which makes the least direct gap 4.03 eV, as in HSE06. The band gap in HSE06 is 4.00 eV, and without phonons nothing is absorbed between the two.", "The transition across r²SCAN+U's least direct gap, at a point near k = (0, 0.27, 0), is forbidden or nearly so: its Kane energy 2|p|²/m is under 0.01 eV. The first transition at that point whose mean Kane energy is 1 eV or more lies 2.84 eV higher.", "Some polarisation reaches 1 per μm at 4.13 eV, and each has done so by 4.21 eV. But they don't all reach it at once until 5.54 eV.", "Up to 11 eV, the mean ε₂, smoothed, has peaks of 0.78 at 6.4 eV, 2.2 at 8.1 eV and 1.9 at 8.7 eV.", "The remaining notes are on the crystal's structure and ground state.", "The magnetic order is undecided, since the lowest states are too close to rank with confidence."]}, "run_times": {"this_property": ["HSE06 single point with band energies (56 atoms, 12 k-points, bands at 7 k-points, spin-polarised): 1.7 min on 32 vCPUs (AMD EPYC).", "r²SCAN+U single point with independent-particle optics, 2 runs (56 atoms, 60 k-points, spin-polarised): 3.4 min (1 k-point for the optics, 138 empty bands) and 80 min (220 empty bands) on 16 vCPUs (AMD EPYC).", "Together these used 23 vCPU-hours."]}}